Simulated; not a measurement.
{"title": "The residual resistivity of PdSi (MnP type) with vacancies on sites of Pd, 6.2 for each 100 of all its sites, which is 12% of its Pd sites", "composition, at.%": {"Si": 53.3, "Pd": 46.7}, "the perfect crystal": "PdSi (MnP type), Pnma (62)", "series": ["The residual resistivity of PdSi (MnP type) with vacancies on sites of Pd", "The residual resistivity of PdSi (MnP type) with defects, about 6 for each 100 of all the crystal's sites", "The residual resistivity of silicides with vacancies on sites of the other element, about 6 for each 100 of all the crystal's sites"], "method": "The Kubo–Greenwood formula, summed by our own script on the levels and velocities of plane-wave PAW DFT in VASP 6.6.1, in r²SCAN, PBEsol and LDA, all on structures that PBEsol relaxed at 400 eV on 2×2×2 k-points. Each method has one self-consistent run on each cell, on 8 other inequivalent k-points, at 400 eV, with a Gaussian smearing of 0.1 eV and the PBE PAW datasets Si and Pd. These cells have no spin, since PBEsol, begun with parallel moments, had kept none over 0.15 μB by the end of its relaxation, though its iterations can lose weak ones. A periodic cell conducts perfectly by itself, so each one's conductivity, as a mean over directions, was summed with an added scattering rate η of 0.1 to 0.5 eV (a Lorentzian's half width), and fitted to 1/(ρ + aη) + cη. The result is the cells' mean ρ, and the extrapolation is our own. The atoms are at rest, so it leaves out phonons, as well as grain boundaries, surfaces, spin–orbit coupling and localisation beyond the cell.", "structures found by": "Three supercells of different shapes each had 96 Si and 96 Pd sites. In each, 12 random Pd atoms were taken out. Each cell was shaken and relaxed on the learned potential PET-MAD, and PBEsol then relaxed its atoms and its cell. The disorder is frozen in, and wasn't annealed. We didn't calculate whether the crystal would hold so much, or would hold it in this form, so a real film may instead have other defects, clusters or a second phase.", "our tests": "We compared about 680 of our results with about 3 defects for each 100 sites, in PBEsol, with the dilute limit by another method and program, which they needn't match exactly. In hosts with ample carriers, about 530 defects with no spin gave a median of 0.99 times that limit, with four fifths between 0.78 and 1.22 times, and all between 0.3 and 2.5. Another 70 weak scatterers, whose limit is under 5 µΩ·cm, gave 0.8 to 2.3 times, and 34 that were run with spin 0.2 to 1.9. In semimetals and other hosts with few carriers, 46 gave 0.1 to 3.3 times. That leaves out the cases that we call unresolved and ten whose guests lay in another place, and no larger amount was compared. The functionals share these errors, so their spread is no bound on them.", "lab check": "This method narrowly passed its lab check on crystals. r²SCAN (or PBEsol, for three with moments) was off by a factor of 1.32 on average, where our limit for passing is 1.35, against the measured residual resistivities of 21 crystals with 2 to 26% of vacancies or solutes. It gave 0.6 to 1.3 times the measured value, but 3.5 times for one nitride whose perfect crystal is unstable. It put in the right order all ten pairs that differ only in amount, and whose measured values differ by over 20%. None had interstitials or exchanged atoms, and none was of NiAl, TiN, Ru, Mo, Rh or Ir.", "doubts": ["Some of these results are doubtful; see the notes after them."], "results": {"r²SCAN": {"the residual resistivity, in µΩ·cm": 85.4, "the same from each cell alone, µΩ·cm": [89.3, 74.9, 92.1], "the same from η of 0.2 to 0.6 eV, µΩ·cm": 90.1, "the same for the perfect crystal, which should give zero, µΩ·cm": 1.4, "states at the Fermi level, per eV and atom": 0.26, "the perfect crystal's states there": 0.26}, "PBEsol": {"the residual resistivity, in µΩ·cm": 83.8, "the same from each cell alone, µΩ·cm": [86.6, 72.2, 92.7], "the same from η of 0.2 to 0.6 eV, µΩ·cm": 88.3, "the same for the perfect crystal, which should give zero, µΩ·cm": 1.7, "states at the Fermi level, per eV and atom": 0.28, "the perfect crystal's states there": 0.27}, "LDA": {"the residual resistivity, in µΩ·cm": 84.3, "the same from each cell alone, µΩ·cm": [86.7, 73.1, 93.0], "the same from η of 0.2 to 0.6 eV, µΩ·cm": 88.7, "the same for the perfect crystal, which should give zero, µΩ·cm": 1.7, "states at the Fermi level, per eV and atom": 0.28, "the perfect crystal's states there": 0.27}}, "the methods' range, as % of their mean": 2, "the resistivity over the number of defects for each 100 of all the sites, µΩ·cm": {"r²SCAN": 14, "PBEsol": 13, "LDA": 13}, "each element's rough share of the states at the Fermi level within the atoms' spheres, in r²SCAN, %": {"Si": 31, "Pd": 69}, "the relaxed cells, in PBEsol": {"density, g/cm³": 7.19, "the perfect crystal's density, g/cm³": 7.69, "swelling over the perfect crystal with as many sites, % by volume (unsure by 0.5 points or more)": -3.7, "the largest principal strain of any cell against the perfect crystal, at equal volumes, % (unsure by up to 2 points)": 3.3, "rms move of the atoms from their sites, Å": 0.14, "shortest and typical distance from an atom of the first element to the nearest of the second, Å": {"Pd–Pd": [2.79, 2.85], "Pd–Si": [2.35, 2.42], "Si–Si": [2.42, 2.68]}}, "the first cell": {"vectors, Å": [[5.586, -0.008, -12.323], [11.144, 6.516, 6.154], [5.572, -13.019, -0.015]], "atoms, Å": [["Si", 6.51, 0.72, -8.85], ["Si", 10.17, 2.41, -9.65], ["Si", 9.41, 0.8, -6.6], ["Si", 7.34, -10.58, 0.46], ["Si", 12.11, -8.94, -8.85], ["Si", 10.2, -7.27, 2.81], ["Si", 14.91, -8.89, -6.72], ["Si", 7.37, -7.11, 0.5], ["Si", 6.53, -5.71, -2.84], ["Si", 10.14, -3.98, -3.51], ["Si", 9.3, -5.69, -0.26], ["Si", 7.39, -3.88, -5.66], ["Si", 12.14, -5.53, -8.89], ["Si", 10.2, -4.09, 2.63], ["Si", 15.03, -5.76, -6.59], ["Si", 7.45, -4.25, 0.48], ["Si", 6.65, -2.47, -2.82], ["Si", 10.19, -0.82, -3.55], ["Si", 9.38, -2.45, -0.38], ["Si", 7.4, -1.05, -5.67], ["Si", 12.15, -2.68, -8.72], ["Si", 10.03, -0.81, 2.77], ["Si", 14.92, -2.31, -6.69], ["Si", 7.37, -0.85, 0.42], ["Si", 6.59, 0.78, -2.67], ["Si", 10.18, 2.48, -3.55], ["Si", 9.32, 0.8, -0.45], ["Si", 12.95, -10.63, -5.8], ["Si", 12.19, 0.79, -8.74], ["Si", 10.05, 2.48, 2.6], ["Si", 14.83, 0.73, -6.67], ["Si", 7.4, 2.61, 0.53], ["Si", 12.13, -8.94, -2.71], ["Si", 15.77, -7.37, -3.46], ["Si", 9.25, 4.04, -0.25], ["Si", 12.92, -7.25, -5.78], ["Si", 12.12, -8.77, 3.48], ["Si", 15.71, -7.39, 2.62], ["Si", 14.87, 4.03, -6.42], ["Si", 13.0, -7.5, 0.49], ["Si", 12.17, -5.68, -2.68], ["Si", 15.81, -4.11, -3.53], ["Si", 14.96, -5.75, -0.42], ["Si", 12.94, -4.05, -5.86], ["Si", 12.13, -5.94, 3.63], ["Si", 15.66, -4.08, 2.71], ["Si", 20.45, -5.58, -6.67], ["Si", 12.96, -4.08, 0.45], ["Si", 12.21, -2.43, -2.66], ["Si", 15.72, -0.73, -3.56], ["Si", 14.93, -2.38, -0.42], ["Si", 13.08, -0.83, -5.94], ["Si", 12.2, -2.47, 3.56], ["Si", 15.74, -0.56, 2.56], ["Si", 14.87, -2.57, 5.62], ["Si", 12.99, -0.78, 0.42], ["Si", 12.17, 0.91, -2.66], ["Si", 15.38, 2.7, -3.37], ["Si", 14.92, 0.99, -0.39], ["Si", 12.96, 2.73, -5.59], ["Si", 12.13, 0.89, 3.49], ["Si", 4.57, -4.19, -3.46], ["Si", 3.72, -5.49, -0.53], ["Si", 13.0, 2.4, 0.16], ["Si", 12.87, 4.04, -2.37], ["Si", 15.37, 5.38, -3.4], ["Si", 14.79, 3.99, -0.69], ["Si", 18.58, -7.52, -5.71], ["Si", 12.19, 3.98, 3.48], ["Si", 4.53, -0.87, -3.52], ["Si", 3.77, -2.66, -0.54], ["Si", 13.05, 5.66, 0.3], ["Si", 17.76, -5.8, -2.62], ["Si", 10.13, -10.66, -9.69], ["Si", 9.28, -12.44, -6.65], ["Si", 18.63, -4.11, -5.92], ["Si", 6.56, -12.26, -2.69], ["Si", 10.16, -10.58, -3.52], ["Si", 3.79, 0.77, -0.43], ["Si", 7.36, -10.56, -5.73], ["Si", 17.69, -2.38, -2.67], ["Si", 10.11, -7.31, -9.72], ["Si", 9.32, -8.93, -6.61], ["Si", 18.52, -0.76, -5.72], ["Si", 6.54, -8.91, -2.66], ["Si", 10.18, -7.28, -3.52], ["Si", 9.32, -8.9, -0.41], ["Si", 7.34, -7.23, -5.73], ["Si", 6.53, -5.61, -8.89], ["Si", 10.23, -4.02, -9.48], ["Si", 9.4, -5.61, -6.62], ["Si", 7.43, -4.06, -12.12], ["Si", 6.6, -2.46, -8.89], ["Si", 10.21, -0.87, -9.66], ["Si", 9.31, -2.46, -6.41], ["Si", 1.79, -0.85, 0.4], ["Pd", 11.13, -12.33, -11.16], ["Pd", 11.15, 2.55, -7.35], ["Pd", 8.39, 0.76, -10.42], ["Pd", 13.87, -10.64, -8.12], ["Pd", 11.13, -8.97, -11.17], ["Pd", 8.38, -8.85, 1.9], ["Pd", 13.86, -7.19, -8.11], ["Pd", 11.14, -4.07, -1.16], ["Pd", 8.4, -5.6, -4.32], ["Pd", 8.34, -4.01, -1.95], ["Pd", 5.55, -5.63, 1.17], ["Pd", 16.76, -4.17, -7.38], ["Pd", 13.99, -4.12, -8.06], ["Pd", 5.51, -2.51, -5.0], ["Pd", 11.13, -0.8, -1.19], ["Pd", 8.35, -0.93, -1.97], ["Pd", 5.61, -2.48, 1.13], ["Pd", 16.71, -0.75, -7.36], ["Pd", 8.38, -2.51, 1.93], ["Pd", 5.57, 0.77, -5.01], ["Pd", 11.1, 2.53, -1.25], ["Pd", 8.39, 0.7, -4.3], ["Pd", 8.33, 2.44, -1.96], ["Pd", 5.61, 0.78, 1.17], ["Pd", 11.06, 2.46, 4.93], ["Pd", 8.36, 0.83, 1.91], ["Pd", 13.88, 2.52, -8.1], ["Pd", 11.18, -8.95, -5.05], ["Pd", 16.74, -7.46, -1.22], ["Pd", 13.95, -8.93, -4.34], ["Pd", 13.91, -7.34, -1.94], ["Pd", 11.15, -8.93, 1.2], ["Pd", 11.1, 5.64, 4.96], ["Pd", 13.95, -7.37, 4.26], ["Pd", 11.19, -5.57, -5.03], ["Pd", 16.69, -4.03, -1.17], ["Pd", 14.01, -5.67, -4.28], ["Pd", 13.94, -4.09, -1.89], ["Pd", 11.2, -5.73, 1.2], ["Pd", 5.55, -10.61, -1.21], ["Pd", 13.96, -5.75, 1.92], ["Pd", 11.23, -2.47, -4.98], ["Pd", 16.67, -0.66, -1.17], ["Pd", 14.02, -2.47, -4.25], ["Pd", 13.91, -0.7, -1.92], ["Pd", 11.21, -2.36, 1.2], ["Pd", 5.55, -7.28, -1.15], ["Pd", 13.99, -2.48, 1.95], ["Pd", 13.92, -0.76, 4.26], ["Pd", 11.25, 0.83, -5.03], ["Pd", 5.55, -4.06, -7.36], ["Pd", 13.96, 0.96, -4.25], ["Pd", 11.16, 0.79, 1.17], ["Pd", 5.61, -4.08, -1.24], ["Pd", 13.92, 0.92, 1.93], ["Pd", 16.66, -8.84, -5.08], ["Pd", 5.53, -0.91, -7.37], ["Pd", 11.19, 4.05, 1.18], ["Pd", 5.56, -0.88, -1.23], ["Pd", 13.94, 3.9, 1.87], ["Pd", 2.75, -0.92, -1.92], ["Pd", 16.83, -5.83, -5.02], ["Pd", 11.09, -10.62, -7.37], ["Pd", 19.55, -5.84, -4.23], ["Pd", 8.32, -10.67, -8.05], ["Pd", 16.78, -5.74, 1.15], ["Pd", 11.14, -10.58, -1.18], ["Pd", 8.4, -12.17, -4.22], ["Pd", 8.33, -10.55, -1.88], ["Pd", 16.76, -2.43, -5.04], ["Pd", 11.11, -7.22, -7.39], ["Pd", 19.5, -2.46, -4.25], ["Pd", 8.31, -7.26, -8.08], ["Pd", 16.74, -2.32, 1.19], ["Pd", 11.13, -7.31, -1.17], ["Pd", 8.38, -8.93, -4.26], ["Pd", 8.33, -7.27, -1.94], ["Pd", 16.7, 0.97, -5.0], ["Pd", 8.39, -5.61, -10.42], ["Pd", 8.33, -4.03, -8.03], ["Pd", 16.78, 4.02, -4.99], ["Pd", 11.16, -0.94, -7.37], ["Pd", 8.44, -2.48, -10.45], ["Pd", 8.36, -0.84, -8.07]]}, "notes_on_the_results": {"doubts": ["A cell changed its shape by 3%, which a film's surroundings might not allow."]}, "run_times": ["relaxations with the learned potential PET-MAD, and not DFT, 4 runs (180 to 192 atoms): 26 to 47 s each on 4 vCPUs (AMD EPYC, Intel Xeon).", "PBEsol test for moments, in VASP, 4 runs (180 to 192 atoms): 659 to 823 s each on 32 vCPUs (AMD EPYC, Intel Xeon).", "PBEsol relaxation, in VASP, 6 runs (180 to 192 atoms): 1,217 to 4,321 s each on 32 vCPUs (AMD EPYC, Intel Xeon).", "r²SCAN single point with optical matrix elements, in VASP, 6 runs (180 to 192 atoms): 1,191 to 2,359 s each on 32 vCPUs (AMD EPYC, Intel Xeon).", "PBEsol single point with optical matrix elements, in VASP, 6 runs (180 to 192 atoms): 890 to 1,435 s each on 32 vCPUs (AMD EPYC, Intel Xeon).", "LDA single point with optical matrix elements, in VASP, 6 runs (180 to 192 atoms): 669 to 1,230 s each on 32 vCPUs (AMD EPYC, Intel Xeon)."]}